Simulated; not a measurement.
{"formula": "HgCdO2", "space_group": "C2/m", "property": "point defect", "of": {"defect": "F on O's site"}, "method": {"name": "HSE06 supercell at one k-point, with the atoms relaxed from where r²SCAN left them after a search in PBEsol, and corrected for its size, with r²SCAN's changes of energy in a larger supercell of 128 atoms", "program": "VASP 6.6.1, with our DFT code for the band gap and the permittivities, and pydefect 0.10.1 for the correction", "known_error": "Twenty donors' levels were 0.13 eV from measured ones on average, but the eight deeper than 0.1 eV were 0.3 off and the worst 1.2; those tests had no larger supercell and no relaxation in the hybrid."}, "notes": ["Charges from +1 to −1 were calculated, in a supercell of 64 atoms whose images lie 10.5 Å apart. There, at one mean-value k-point, away from Γ, VASP relaxed 14 defect structures with PBEsol, and then, with r²SCAN, the best at each charge that the defect held. A relaxation stops, often at its first step in the second functional, once it is predicted to gain under 4 meV more in the first or 8 meV in the second, and that gain is counted. One that runs out of steps may have up to 50 meV left. The size correction (after Kumagai and Oba) uses a static permittivity of 7.7 to 10.9 by axis.", "Only the nearest neighbours are listed, so longer bonds may be left out.", "The remaining notes are on the crystal's structure and ground state.", "The gap of an oxide of Zn, Cd, In or tetravalent Sn in r²SCAN is often half the real one."], "caution": "Some of these results are doubtful; see the notes after them.", "values": {"host_band_gap_eV": 1.98, "stable_charges": null, "transition_levels": [{"charges": "+1/0", "above_valence_band_eV": null, "below_conduction_band_eV": null}, {"charges": "0/-1", "above_valence_band_eV": null, "below_conduction_band_eV": null}]}, "structure": {"cell": {"a": 6.036, "b": 3.473, "c": 6.241, "beta": 99.71}, "sites": [["Hg", "2a", 0, 0, 0], ["Cd", "2d", 0, 0.5, 0.5], ["O", "4i", 0.1336, 0, 0.3123]], "relaxed_in": "r²SCAN", "starting_structure": "a calculated one from the Materials Project"}, "ground_state": {"method": "r²SCAN", "program": "our DFT code", "energy_above_hull_meV_per_atom": 0, "magnetic_order": "none"}, "notes_on_the_results": {"notes": ["The perfect crystal gains by a distortion that a defect or a carrier set off in another calculation, so it is probably unstable at 0 K, and these numbers are for the undistorted form.", "VASP then relaxed the perfect cell and four of the defect's structures in HSE06, on the same lattice. The perfect cell's atoms moved by up to 0.01 Å, which gained 0.06 eV, and the defect's structures were given the same moves beforehand. The valence-band top is the perfect cell's highest level, moved by r²SCAN's step from its k-point to the true top. The gap of 1.98 eV is HSE06's by our DFT code on r²SCAN's structure, plus the 0.05 eV by which relaxing widened it at the cell's k-point. These values leave out spin–orbit coupling, which widens the ground state's gap by 0.04 eV.", "With r²SCAN, VASP also relaxed the states that are stable or nearly so in a larger supercell, of 128 atoms whose images lie 13.9 Å apart, and corrected them likewise. That changed their energies by 0.00 eV at +1, +0.04 eV at 0 and +0.11 eV at −1. HSE06 wasn't run in that cell, and its energies at those charges are given the same changes.", "As the Fermi level rises through the gap, the defect's charge seems to go from +1 to 0, then −1. (+1/0) isn't settled: at a charge of 0, the study in r²SCAN, with self-interaction taken out, traps its electron, and the hybrid binds it less than that study does, and by under 0.6 eV if at all, starting from a structure from that study. Whatever that state's energy, the charges +1 and −1 cross 1.91 eV above the valence-band top and 0.08 eV below the conduction-band bottom, so the donor level is at least that deep. (0/−1) isn't settled: at a charge of 0, the study in r²SCAN, with self-interaction taken out, traps its electron, and the hybrid binds it less than that study does, and by under 0.6 eV if at all, starting from a structure from that study. The charge of −1 may not be stable at all, since the state at a charge of 0 may lie lower.", "Counting from the valence-band top, the study from r²SCAN's energies, in HSE06's gap of 1.93 eV on r²SCAN's structure, has (+1/0) at 1.56 eV. That study's energy at a charge of 0 isn't plain r²SCAN's, whose self-interaction tends to spread a carrier. The trapped electron's energy is taken from its orbital, as calculated in the same structure without that carrier. Not all of that study's levels are settled.", "At a charge of +1, it has 1 Hg at 2.03 Å and 3 Cd at 2.48 to 2.52 Å, where O had 1 Hg at 1.97 Å and 3 Cd at 2.32 Å. At a charge of −1, it has 2 Cd at 2.29 Å and 2 Hg at 2.45 to 2.78 Å, where O had 1 Hg at 1.97 Å and 3 Cd at 2.32 Å (of which 1 Cd is now 3.23 Å away), and lies 0.9 Å off the site, and one Hg atom has moved 0.7 Å off its site.", "The defect's own relaxation in HSE06 gained 0.00 eV at +1 and 0.02 eV at −1. With self-interaction taken out, the study in r²SCAN traps an electron 0.37 eV from the conduction-band bottom, at a charge of 0. Methods can differ by half an eV or more on such a carrier, even on one structure.", "At a charge of −1 the extra electrons spread widely from each of the search's usual starting structures that settled in PBEsol, whose conduction band lies too low. So four distorted starting structures were relaxed again at a k-point where that band lies 1.05 eV higher. The lowest structure that kept those electrons localised was relaxed in r²SCAN at the usual k-point, and kept them there too.", "These further numbers aren't settled. A state at a charge of 0 isn't counted, since a carrier is bound less than in r²SCAN with its self-interaction taken out. If it is counted, then by HSE06's own states, at +1, 0 and −1, (+1/0) lies 0.13 eV below the conduction-band bottom, and (0/−1) lies 0.02 eV below the conduction-band bottom.", "No starting structure put a second electron into the first one's distortion, so a state with two may lie lower than any here, which would deepen its level or add one."]}, "run_times": {"this_property": ["Our DFT code, r²SCAN single point (4 atoms, 147 k-points): 7 s on 4 vCPUs (AMD EPYC).", "Our DFT code, HSE06 single point (4 atoms, 256 k-points): 23 s on 16 vCPUs (AMD EPYC).", "Our DFT code, r²SCAN single point with band energies (4 atoms, 288 k-points, bands at 4 k-points): 6 s on 4 vCPUs (AMD EPYC).", "Our DFT code, r²SCAN DFPT Γ-point phonons, permittivity and Born charges with their ground state (4 atoms, 324 k-points, further k-points of its own for the field's response): 33 s on 16 vCPUs (Intel Xeon).", "pydefect, finite-size charge corrections, 22 runs: 2 to 3 s each on 4 vCPUs, summing to 56 s.", "Its runs, timed or not, include those on the perfect crystal, and the semilocal search for the defect's structures."]}}